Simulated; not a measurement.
{"formula": "FrAtCl2", "space_group": "R-3m", "property": "electric field gradients and quadrupole couplings", "method": {"name": "r²SCAN+rVV10", "program": "dft", "known_error": "In our tests on 74 crystals, 83 quadrupole couplings of various elements lay typically 10% from the measured ones, and within 25% four times in five, though small ones can be far off."}, "notes": ["The gradients are for atoms at rest. Vzz is the tensor's principal value of largest size. A coupling is the size of eQVzz/h, for the isotope's tabulated quadrupole moment Q (Stone, IAEA, INDC(NDS)-0833, 2021).", "Spin–orbit coupling is left out, which can move the gradients at and beside At. In our tests it moved some heavy elements' by next to nothing, and Bi's in Bi₂Se₃ by over half.", "We haven't compared a gradient at Fr and At with measurement, so the known error doesn't cover it.", "The remaining notes are on the crystal's structure and ground state.", "Nearly all the compounds of At and Fr from which the hull is built are copies of like elements' compounds, so a missing competing phase is likelier than usual.", "Spin–orbit coupling, left out unless a result names it, is strong in At. In our r²SCAN tests it raised four astatides' formation energies by 0.2 eV per At atom, lowered KAtF₄'s by as much, and narrowed the astatides' gaps by up to 0.9 eV.", "The gap of a halide in r²SCAN+rVV10 is typically 25 to 35% too narrow, by our tests.", "With spin–orbit coupling a gap in r²SCAN+rVV10 is usually too narrow, so it needn't be nearer the real one than the gap without."], "structure": {"cell": {"a": 6.352, "c": 12.566}, "sites": [["Fr", "3a", 0, 0, 0], ["At", "3b", 0, 0, 0.5], ["Cl", "6c", 0, 0, 0.2907]], "relaxed_in": "r²SCAN+rVV10", "starting_structure": "a guess, made by putting other elements into another crystal's structure, with its cell estimated from like compounds, by learned potentials and a fit to DFT's volumes"}, "values": {"sites": {"Fr": {"Vzz_1e21_V_per_m2": 6.45, "asymmetry": 0.0}, "At": {"Vzz_1e21_V_per_m2": 395, "asymmetry": 0.0}, "Cl": {"Vzz_1e21_V_per_m2": 20.0, "asymmetry": 0.0, "Vzz_axis": "along c (towards a neighbouring At)", "isotope": "35Cl", "quadrupole_coupling_size_MHz": 39.4, "highest_NQR_line_MHz": 19.7}}}, "ground_state": {"method": "r²SCAN+rVV10", "program": "dft", "energy_above_hull_meV_per_atom": 0, "magnetic_order": "none"}, "notes_on_the_results": {"notes": ["By Löwdin's projections, Cl's p orbital along the axis of Vzz holds 1.61 electrons, and the two across it 1.97 each on average. These counts move charge from anions to cations, so they compare only between sites with like neighbours, and to about 0.03 electron. In our tests such counts followed large changes of a gradient, but not always those of about 10%."]}, "run_times": {"this_property": ["r²SCAN+rVV10 single point with electric field gradients (4 atoms, 7×7×7 k-mesh): 12 s on 4 vCPUs (Intel Xeon).", "r²SCAN+rVV10 single point (4 atoms, 7×7×7 k-mesh): 13 s on 4 vCPUs (Intel Xeon).", "Together these used 1.7 vCPU-minutes."]}}